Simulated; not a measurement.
{"formula": "C7H6ClNS", "space_group": "P2_1/c", "property": "relaxed structure and formation energy", "method": {"name": "r²SCAN+rVV10", "program": "dft", "known_error": "On molecular and organic crystals with hydrogen in our tests, none with a Hubbard U, it put 14 formation energies 0.1 eV per atom below their measured enthalpies, and made volumes 5% too small, on average. Its competing phases and elements may have used any of our builds. Put on one zero, their energies agreed within 0.13 meV per atom in nine of ten, but about one magnetic run in fifty ended in another state."}, "notes": ["The hull is built from a list of measured and predicted phases of these elements, in the same method. Most of those were relaxed by a learned potential and then loosely by DFT, which in a few left the potential's cell as it was.", "The formation energy leaves out zero-point energy, which matters with so much hydrogen, and in our tests those of compounds rich in N–H bonds lay 0.06 to 0.19 eV per atom below their measured enthalpies.", "The cohesive energy is relative to free atoms, and not to free molecules.", "An organic compound can lie far above the hull and still keep, since its bonds change only over high barriers.", "The groups are judged by their atoms' distances, and leave out bonds to metals.", "A label such as C1 counts that element's sites, in the structure's order.", "The formation energy is relative to graphite, H₂ molecules, N₂ molecules, orthorhombic S₈ and Cl₂ molecules.", "Our list of phases has no other structure of this formula, so none was compared.", "In a crystal of molecules, the gap in r²SCAN+rVV10 was typically 35 to 45% narrower than by G₀W₀ in our tests."], "values": {"formation_energy_eV_per_atom": -0.06, "energy_above_hull_meV_per_atom": 245, "cohesive_energy_eV_per_atom": 4.88, "band_gap_eV": 2.72, "gap_is_direct": false, "least_direct_gap_eV": 2.74, "density_g_per_cm3": 1.53, "volume_Å3_per_atom": 11.62, "magnetic_order": "none", "covalent_groups_of_non_metals_per_formula_unit": {"C7H6ClNS": 1}, "dimensions_of_bonding": 0, "is_polar": false, "nearest_neighbours_Å": {"H–N": 1.02, "C–H": 1.08, "C–N": 1.33, "C–C": 1.38, "C–S": 1.68, "C–Cl": 1.73}, "neighbours": {"C1, C3, C4 and C6": "1 H at 1.08 Å and 2 C at 1.38 to 1.40 Å (C–C–C 119 to 121°)", "C2": "2 C at 1.39 Å (121° apart) and 1 Cl at 1.73 Å", "C5": "3 C (2 at 1.40 and 1 at 1.47 Å)", "C7": "1 N at 1.33 Å, 1 C at 1.47 Å (N–C–C 117°) and 1 S at 1.68 Å", "H1, H2, H3 and H6": "1 C at 1.08 Å", "H4 and H5": "1 N at 1.02 Å, facing 1 S at 2.33 to 2.43 Å (N–H···S 161°)", "N": "2 H at 1.02 Å (117° apart) and 1 C at 1.33 Å", "S": "1 C at 1.68 Å", "Cl": "1 C at 1.73 Å"}, "lowest_mixture_of_other_formulas": [{"formula": "C", "share_of_atoms": 0.406}, {"formula": "NH4Cl", "space_group": "P-43m", "share_of_atoms": 0.375, "formation_energy_eV_per_atom": -0.706, "structure_is_from": "the Materials Project"}, {"formula": "CH4", "space_group": "I-43m", "share_of_atoms": 0.156, "formation_energy_eV_per_atom": -0.258, "structure_is_from": "the Materials Project"}, {"formula": "S", "share_of_atoms": 0.062}], "energy_above_that_mixture_meV_per_atom": 245}, "structure": {"cell": {"a": 7.777, "b": 9.097, "c": 10.642, "beta": 99.13}, "sites": [["C", "4e", 0.106, 0.0709, 0.3665], ["C", "4e", 0.1647, 0.1712, 0.4621], ["C", "4e", 0.1632, 0.5733, 0.88], ["C", "4e", 0.2783, 0.1297, 0.5706], ["C", "4e", 0.2793, 0.618, 0.9874], ["C", "4e", 0.3354, 0.5144, 0.0822], ["C", "4e", 0.3447, 0.7297, 0.4987], ["H", "4e", 0.0153, 0.1041, 0.2833], ["H", "4e", 0.1137, 0.6514, 0.8063], ["H", "4e", 0.3224, 0.2098, 0.644], ["H", "4e", 0.3356, 0.7115, 0.3063], ["H", "4e", 0.397, 0.5535, 0.3948], ["H", "4e", 0.4294, 0.5474, 0.1636], ["N", "4e", 0.3437, 0.6563, 0.391], ["S", "4e", 0.4155, 0.6509, 0.6404], ["Cl", "4e", 0.0938, 0.1484, 0.9473]], "relaxed_in": "r²SCAN+rVV10", "before_relaxation": {"source": "a measured one from the Crystallography Open Database", "space_group": "P2_1/c", "cell": {"a": 8.159, "b": 9.093, "c": 10.892, "beta": 100.11}, "sites": [["C", "4e", 0.1107, 0.0685, 0.3688], ["C", "4e", 0.1633, 0.1684, 0.4621], ["C", "4e", 0.1706, 0.5743, 0.8818], ["C", "4e", 0.273, 0.1296, 0.5681], ["C", "4e", 0.2828, 0.6167, 0.9872], ["C", "4e", 0.3329, 0.5128, 0.0803], ["C", "4e", 0.3509, 0.7318, 0.4996], ["H", "4e", 0.0359, 0.0963, 0.298], ["H", "4e", 0.1353, 0.6427, 0.8192], ["H", "4e", 0.3063, 0.1984, 0.6307], ["H", "4e", 0.3224, 0.7025, 0.3242], ["H", "4e", 0.3954, 0.5724, 0.3972], ["H", "4e", 0.4075, 0.5397, 0.1515], ["N", "4e", 0.3569, 0.6606, 0.3948], ["S", "4e", 0.4156, 0.6526, 0.6381], ["Cl", "4e", 0.0887, 0.1524, 0.9465]]}}, "measured": ["Measured at an unlisted temperature: a = 8.159 Å, b = 9.093 Å, c = 10.892 Å and β = 100.11° (Khan et al., Acta Crystallographica E, 2009; COD 2221613). The relaxed volume is 6.6% smaller. In the measured cell, the relaxed fractional coordinates put every atom but H within 0.12 Å of its measured place, and every H within 0.26 Å. A measured place of H is often rough, above all where it was found with X-rays, which hardly see H and put it too near the atom that it is bonded to."], "notes_on_the_results": {"notes": ["DFT reaches this structure both by itself and after a learned potential has taken the relaxation's first steps. No distortion of lower symmetry was looked for, except any that an order of spins or orbitals brings, so the crystal may be unstable against one.", "Its volume ends 7% smaller than in the measured structure from which it began. The calculation leaves out thermal and zero-point expansion.", "The strongest bonds, judged by their lengths, form separate C₇H₆NSCl groups, and the shortest contact between those is H–S at 2.33 Å. Between atoms other than H it is N–S at 3.31 Å.", "No moments survive from a start with parallel spins.", "The band gap is indirect, from Γ to a point near k = (0, 0.33, 0.33). The least direct gap lies at a point near k = (0, 0.22, 0). Here k is in the reciprocal axes of the conventional cell."]}, "run_times": {"relaxation_and_ground_state": ["The learned potential PET-MAD, first guess at the structure, which DFT may not use (64 atoms): 26 s on 4 vCPUs (Intel Xeon).", "r²SCAN+rVV10 single point, 2 runs (64 atoms, 12 k-points, spin-polarised): 7 to 12 s each on 16 vCPUs (AMD EPYC).", "r²SCAN+rVV10 relaxation, 5 runs (64 atoms): from 8 s (12 k-points, 5 steps) to 34 s (48 k-points, 2 steps) on 16 vCPUs, summing to 1.7 min.", "r²SCAN+rVV10 single point with band energies, 2 runs (64 atoms, 18 k-points): 19 s (bands at 29 k-points) and 33 s (bands at 60 k-points) on 16 vCPUs (Intel Xeon).", "Together these used 48 vCPU-minutes."]}}